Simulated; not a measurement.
{"formula": "Rh2SiSb", "space_group": "Pmn2_1", "property": "relaxed structure and formation energy", "method": {"name": "r²SCAN", "program": "dft", "known_error": "On compounds other than oxides and halides in our tests, it missed measured formation enthalpies by 0.06 eV per atom and volumes by 1.6% on average. Its competing phases and elements may have used any of our builds. Put on one zero, their energies agreed within 0.13 meV per atom in nine of ten, but about one magnetic run in fifty ended in another state."}, "notes": ["A learned potential took the relaxation's first steps, and DFT finished it. No distortion of lower symmetry was looked for, except any that an order of spins or orbitals brings, so the crystal may be unstable against one.", "The values with spin–orbit coupling rest on a further run, with no atom moved. All the others leave it out.", "The hull is built from a list of measured and predicted phases of these elements, in the same method. Most of those were relaxed by a learned potential and then loosely by DFT, which in a few left the potential's cell as it was.", "In our tests the cohesive energies of 22 transition metals missed by 0.4 eV per atom on average, and a compound carries its elements' errors in proportion.", "The states at the Fermi level are averaged over about 0.1 eV.", "A label such as Rh1 counts that element's sites, in the structure's order.", "The formation energy is relative to fcc Rh, diamond Si and rhombohedral Sb.", "Our list of phases has no other structure of this formula, so none was compared."], "structure": {"cell": {"a": 3.627, "b": 5.701, "c": 6.279}, "sites": [["Rh", "2a", 0, 0.2307, 0], ["Rh", "2a", 0, 0.7639, 0.1085], ["Si", "2a", 0, 0.0518, 0.3931], ["Sb", "2a", 0, 0.567, 0.7276]], "relaxed_in": "r²SCAN", "before_relaxation": {"source": "a calculated one from the Open Quantum Materials Database", "space_group": "Pmn2_1", "cell": {"a": 3.64, "b": 5.76, "c": 6.317}, "sites": [["Rh", "2a", 0, 0.2298, 0], ["Rh", "2a", 0, 0.7637, 0.1104], ["Si", "2a", 0, 0.0514, 0.3947], ["Sb", "2a", 0, 0.5669, 0.7284]]}}, "values": {"formation_energy_eV_per_atom": -0.633, "energy_above_hull_meV_per_atom": 93, "cohesive_energy_eV_per_atom": 5.16, "band_gap_eV": 0.0, "states_at_fermi_level_per_eV_per_atom": 0.21, "unenhanced_sommerfeld_coefficient_mJ_per_K2_per_mol_of_atoms": 0.49, "density_g_per_cm3": 9.1, "volume_Å3_per_atom": 16.23, "magnetic_order": "none", "formation_energy_with_spin_orbit_eV_per_atom": -0.627, "band_gap_with_spin_orbit_eV": 0.0, "states_at_fermi_level_with_spin_orbit_per_eV_per_atom": 0.21, "dimensions_of_bonding": 3, "is_polar": true, "nearest_neighbours_Å": {"Rh–Si": 2.43, "Rh–Sb": 2.57}, "neighbours": {"Rh1": "3 Si (2 at 2.52 and 1 at 2.67 Å), 3 Sb (1 at 2.57 and 2 at 2.58 Å) and 4 Rh (1 at 2.75, 2 at 3.05 and 1 at 3.12 Å)", "Rh2": "3 Si (1 at 2.43 and 2 at 2.49 Å), 3 Sb (1 at 2.64 and 2 at 2.72 Å) and 4 Rh (1 at 2.75, 2 at 3.05 and 1 at 3.12 Å)", "Si": "6 Rh at 2.43 to 2.67 Å and 2 Sb at 3.01 Å", "Sb": "6 Rh at 2.57 to 2.72 Å and 2 Si at 3.01 Å"}, "shortest_distances_of_other_pairs_Å": {"Si–Si": 3.63, "Sb–Sb": 3.63}, "lowest_mixture_of_other_formulas": [{"formula": "Rh3Si2", "space_group": "P-3m1", "share_of_atoms": 0.625, "formation_energy_eV_per_atom": -0.858, "structure_is_from": "the Materials Project"}, {"formula": "RhSb2", "space_group": "P2_1/c", "share_of_atoms": 0.375, "formation_energy_eV_per_atom": -0.505, "structure_is_from": "the Materials Project"}], "energy_above_that_mixture_meV_per_atom": 93}, "notes_on_the_results": {"notes": ["No lower state came from starting with parallel spins."]}, "run_times": {"relaxation_and_ground_state": ["The learned potential PET-MAD, first guess at the structure, which DFT may not use (8 atoms): 11 s on 4 vCPUs (AMD EPYC).", "r²SCAN single point, 5 runs (8 atoms): from 12 s (240 k-points, light settings) to 31 s (240 k-points, spin-polarised, light settings) on 4 vCPUs (Intel Xeon), summing to 1.8 min.", "r²SCAN relaxation (8 atoms, 300 k-points, 6 steps): 18 s on 16 vCPUs (Intel Xeon).", "r²SCAN single point with band energies (8 atoms, 350 k-points, bands at 300 k-points): 15 s on 16 vCPUs (Intel Xeon).", "r²SCAN single point with density of states (8 atoms, 160 k-points, 1,280-point k-mesh for the density of states): 27 s on 4 vCPUs (Intel Xeon).", "r²SCAN+SOC single point with density of states (8 atoms, 160 k-points, 1,280-point k-mesh for the density of states): 72 s on 16 vCPUs (Intel Xeon).", "Together these used 38 vCPU-minutes."]}}